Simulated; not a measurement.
{"formula": "AsSe2", "space_group": "C2", "property": "point defect", "of": {"defect": "As vacancy", "site": ["As", "4c", 0.1841, 0.9133, 0.059]}, "method": {"name": "HSE06 supercell at one k-point, with the atoms held where r²SCAN+rVV10 left them after a search in PBEsol, and corrected for its size", "program": "VASP 6.6.1, with our DFT code for the band gap and the permittivities, and pydefect 0.10.1 for the correction", "known_error": "This sort of defect wasn't checked systematically, but donors' levels deeper than 0.1 eV were 0.3 eV from measured ones on average, and anion vacancies' 0.5 eV."}, "notes": ["Charges from +3 to −1 were calculated, in a supercell of 48 atoms whose images lie 9.9 Å apart. There, at one mean-value k-point, away from Γ, VASP relaxed 17 defect structures with PBEsol, and then, with r²SCAN+rVV10, the best at each charge that the defect held. A relaxation stops, often at its first step in the second functional, once it is predicted to gain under 4 meV more in the first or 8 meV in the second, and that gain is counted. One that runs out of steps may have up to 50 meV left. The size correction (after Kumagai and Oba) uses a static permittivity of 7.4 to 18.3 by axis. Of two sites it is on the one that is lowest at a charge of +1, by 0.17 eV in PBEsol. Its other charges were started only there, and on another site its levels may differ.", "Only the nearest neighbours are listed, so longer bonds may be left out.", "The remaining notes are on the crystal's structure and ground state.", "The gap in r²SCAN+rVV10 is typically 20 to 30% too narrow, by our tests."], "caution": "Some of these results are doubtful; see the notes after them.", "values": {"host_band_gap_eV": 1.77, "stable_charges": [1, -1], "transition_levels": [{"charges": "+1/-1", "above_valence_band_eV": 0.97, "below_conduction_band_eV": 0.8}]}, "structure": {"cell": {"a": 15.449, "b": 4.167, "c": 11.925, "beta": 124.1}, "sites": [["As", "4c", 0.1322, 0, 0.4403], ["As", "4c", 0.1841, 0.9133, 0.059], ["Se", "4c", 0.0333, 0.2789, 0.932], ["Se", "4c", 0.0916, 0.3678, 0.5662], ["Se", "4c", 0.168, 0.7924, 0.8515], ["Se", "4c", 0.2039, 0.3793, 0.3512]], "relaxed_in": "r²SCAN+rVV10", "starting_structure": "a calculated one from the Alexandria database"}, "ground_state": {"method": "r²SCAN+rVV10", "program": "our DFT code", "energy_above_hull_meV_per_atom": 15, "magnetic_order": "none"}, "notes_on_the_results": {"notes": ["From another starting structure this defect rearranged the whole cell, so a lower form exists, its energies are upper limits, and its levels may be wrong.", "VASP then ran HSE06 on three of the defect's structures and on the perfect cell, with the atoms held. Those are the states that were stable in r²SCAN or might become so, and the hybrid hasn't tested any other charge. The valence-band top is the perfect cell's highest level, moved by r²SCAN's step from its k-point to the true top, and the gap of 1.8 eV is HSE06's by our DFT code.", "As the Fermi level rises through the gap, the defect's charge goes from +1 to −1. (+1/−1) lies 0.97 eV above the valence-band top and 0.80 eV below the conduction-band bottom. It takes more than one electron at once (negative U), and there the charge 0 lies 0.36 eV higher.", "Counting from the valence-band top, the study from r²SCAN+rVV10's energies, in the same gap, has (+1/−1) at 0.69 eV.", "At a charge of +1, one Se atom nearby moves 2.0 Å, into the empty site, and then has 2 Se at 2.32 to 2.41 Å. At a charge of −1, one Se atom nearby moves 1.3 Å towards the site, and then has 2 Se at 2.39 to 2.51 Å.", "At a charge of −1 at least one starting structure didn't settle, or rearranged the whole cell, and is left out.", "The remark that a lower form exists rests on a run at a charge of −5, beyond the charges that were calculated here. So a further charge may be stable, but that doesn't show a lower form at any of these."]}, "run_times": {"this_property": ["Our DFT code, r²SCAN single point, 2 runs (12 atoms): 17 s (36 k-points) and 41 s (120 k-points) on 4 vCPUs (AMD EPYC).", "Our DFT code, r²SCAN single point with band energies (12 atoms, 36 k-points, bands at 84 k-points): 17 s on 16 vCPUs (AMD EPYC).", "Our DFT code, r²SCAN single point with band energies, 4 runs (12 atoms): from 14 s (36 k-points, bands at 15 k-points) to 25 s (81 k-points, bands at 4 k-points) on 4 vCPUs (AMD EPYC), summing to 78 s.", "Our DFT code, HSE06 single point with band energies (12 atoms, 54 k-points, bands at 6 k-points): 4.5 min on 16 vCPUs (AMD EPYC).", "Our DFT code, r²SCAN DFPT Γ-point phonons, permittivity and Born charges with their ground state (12 atoms, 80 k-points, further k-points of its own for the field's response): 1.8 min on 16 vCPUs (AMD EPYC).", "pydefect, finite-size charge corrections, 18 runs: 2 to 3 s each on 4 vCPUs (AMD EPYC), summing to 43 s.", "Its runs, timed or not, include those on the perfect crystal, and the semilocal search for the defect's structures."]}}